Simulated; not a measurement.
{"film": "amorphous In–Zn oxide (In:Zn = 1:3)", "defect": "one added H", "method": "Plane-wave PAW DFT in VASP 6.6.1, with the potentials In_d, Ga_d_GW, Zn, O and H, at 450 eV, in a periodic amorphous cell of about 72 metal atoms, made self-consistent at the one k-point (¼, ¼, ¼). Each run begins with a rough one in PBEsol, which in a charged cell gives a BRMIX warning, as it starts from neutral atoms. Every run is a single point at a structure that r²SCAN relaxed in our DFT code, in a cell that a learned potential had quenched. A defect's structure is a minimum from a search about one site. It needn't be the lowest there, nor its charge the stable one. The cell has one defect for about 100 O, and a uniform background cancels any charge. Its O are matched to the perfect film's by the least movement, which also names any vacant site, and a distance from the defect is from the nearest of that site and its H. r²SCAN and LAK are meta-GGAs, and HSE06 is a screened hybrid. A hyperfine coupling, as ESR or ENDOR sees it, is between the cell's one unpaired electron and a nucleus, with the atoms at rest, scalar relativity and no spin–orbit coupling. It has an isotropic (Fermi contact) part and a dipolar one, and its principal values include both. The core's polarisation is included for O, and left out for the metals. The nuclear g-factors are 5.586 for ¹H, −0.758 for ¹⁷O, 1.231 for ¹¹⁵In, 1.344 for ⁶⁹Ga and 0.350 for ⁶⁷Zn, from PySCF's table. An atom's spin is that within its own sphere, so the atoms' spins add up to less than one, and H's small sphere holds only about 37% of a neutral H atom's. The spread is the share of the atoms over which the spin lies, by the participation ratio of their spins' sizes. The pattern's standard deviation is that in field of all the ESR lines together, resolved splittings included, from the couplings of all the cell's In, Ga and H, taken as those isotopes, over all directions, at a g of 2 and in a much greater field. It isn't one line's width, and where one nucleus gives most of it, ESR may see separate lines. In, Ga and Zn count as bonded to O within 2.65, 2.35 and 2.5 Å, and to H within 2.45, 2.2 and 2.25, and H to O within 1.3.", "film's_making": "The film is modelled by 7 cubic, periodic and stoichiometric cells of 153 atoms, with no surface and no hydrogen of their own. A learned potential cooled each from a melt, at 30 K/ps from 1,900 to 700 K, at no pressure. Most compositions were cooled more slowly, but those like this one then tend to crystallise. 3 more of this film's cells were dropped for beginning to crystallise. r²SCAN relaxed the cells to zero pressure, though a cube keeps a shear stress of about 1 GPa, and aged them: it put a vacancy (neutral, and +2) or a proton at each O, or a hydride beside each metal atom, relaxed, undid that and relaxed again, and kept any form that was over 0.04 eV lower with no O–O or metal–metal bond. A wider search can still find lower ones. A sputtered or ALD film isn't made so, and its structure may differ.", "known_errors": "Such a form is almost never the stable one, and many sites have none. Of about 2,100, 99% lay over the mean of the two neighbouring charges in HSE06, and a neutral H atom by 1.7 to 3.2 eV. In eight small radicals in r²SCAN, each element's largest principal values were on average within 3% of those of PySCF with all electrons. In another, whose spin lies in a p orbital of O, r²SCAN's isotropic part there was 50% too large, and HSE06's 4%. At a Zn with spin in its d shell, the core's term that is left out can exceed the isotropic coupling. In six defects' cells in r²SCAN, four k-points moved the largest isotropic coupling by at most 3%, though in three the gap closed, so a larger cell, which wasn't tried, might not hold the electron so. LAK's and HSE06's values are at r²SCAN's structure, and would differ at their own. No second code has repeated a film.", "lab_check": "Against the largest principal values at ten nuclei, of interstitial Zn in ZnSe, H in CaF₂, muonium in MgO and the radicals ZnH, GaO and InO, HSE06's median miss was 5%, with eight within 30%, which passes our bars of 15% and three quarters. r²SCAN's was 5%, and LAK's 6%. But the only Ga and In among them, in GaO and InO, were 46 and 68% too small in HSE06, 30 and 44% in r²SCAN, and 10 and 12% in LAK. We found no measured coupling of a vacancy, or in a film.", "series": "Hyperfine couplings: added H atoms in amorphous In–Zn oxide (In:Zn = 1:3)", "cell": {"name": "cell 7, site 129", "atoms_with_no_defect": "In18 Zn54 O81", "side_Å": 12.42, "film's_density_g/cm³": 6.03}, "charge": "0", "hydrogen_is": "H on metal", "atoms_within_4_Å_of_the_defect_or_described_below,_by_their_numbers_in_this_cell,_xyz_in_Å": "H 153: 0.00 0.00 0.00; Zn 36: 0.59 1.35 0.80; Zn 23: -1.09 -0.62 -1.57; O 104: 0.85 -0.87 -1.76; O 79: 0.67 -0.29 2.09; Zn 70: -0.51 -1.70 1.37; O 145: -2.12 -0.76 0.66; O 142: -1.87 1.16 -1.29; O 95: 1.07 2.22 -0.99; Zn 69: 2.00 0.65 -1.72; Zn 32: -2.44 1.21 0.66; Zn 45: 1.62 -2.26 -0.52; O 129: -1.03 2.47 1.19; O 149: 0.19 -3.20 0.40; Zn 59: -0.68 2.61 -1.80; O 152: 2.23 2.32 1.43; O 94: -2.06 -2.52 -1.52; O 101: 2.98 -1.86 0.78; O 118: 3.66 0.71 -0.59; Zn 42: 2.39 -1.24 2.76; Zn 47: -3.52 -1.67 -0.50; In 10: -0.49 -0.30 3.97; Zn 33: 1.14 -2.07 -3.26", "about_this_form": ["This form is a minimum in r²SCAN, but not in HSE06. Relaxing it in HSE06 in our DFT code led to another structure, with a move of 2.0 Å and a formation energy about 2.6 eV lower, whose highest electron lies in the conduction band. All values here, HSE06's included, are at r²SCAN's structure."], "electrons": "one fewer than O²⁻, OH⁻, H⁻ and H₂ need, as with a neutral H atom or a hole on O", "spin's_spread": {"r²SCAN": 0.048, "LAK": 0.048, "HSE06": 0.041}, "atom_with_the_most_spin_in_its_sphere": {"r²SCAN": "H 153", "LAK": "H 153", "HSE06": "H 153"}, "nuclei,_which_are_any_H_and_the_atoms_with_the_most_spin_or_contact_density": [{"nucleus": "¹H of atom 153", "neighbours_(and_how_many_O_each_metal_has)": "Zn at 1.68 Å (4 O), Zn at 2.00 Å (5 O), Zn at 2.24 Å (4 O); nearest O at 2.14 and 2.21 Å", "spin_in_s,_p_and_d": {"r²SCAN": "0.206 0.001 0.000", "LAK": "0.208 0.001 0.000", "HSE06": "0.236 0.000 0.000"}, "isotropic_coupling_MHz": {"r²SCAN": 805, "LAK": 808, "HSE06": 905}, "principal_values_MHz": {"r²SCAN": [801, 805, 809], "LAK": [804, 807, 812], "HSE06": [901, 904, 910]}}, {"nucleus": "¹⁷O of atom 79", "neighbours_(and_how_many_O_each_metal_has)": "Zn at 1.98 Å (4 O), Zn at 2.07 Å (5 O), Zn at 2.08 Å (4 O), In at 2.22 Å (5 O); H at 2.21 Å", "from_the_defect_Å": 2.21, "in_the_perfect_film": "Zn at 1.95 Å (4 O), Zn at 1.98 Å (4 O), Zn at 2.12 Å (5 O), In at 2.25 Å (5 O)", "moved_from_there_Å": 0.14, "spin_in_s,_p_and_d": {"r²SCAN": "0.007 0.149 0.000", "LAK": "0.008 0.157 0.000", "HSE06": "0.008 0.155 0.000"}, "isotropic_coupling_MHz": {"r²SCAN": -62, "LAK": -68, "HSE06": -61}, "principal_values_MHz": {"r²SCAN": [-34, -34, -118], "LAK": [-40, -41, -124], "HSE06": [-31, -31, -120]}}, {"nucleus": "¹⁷O of atom 104", "neighbours_(and_how_many_O_each_metal_has)": "Zn at 1.91 Å (4 O), Zn at 1.95 Å (4 O), Zn at 1.96 Å (5 O), Zn at 2.02 Å (4 O); H at 2.14 Å", "from_the_defect_Å": 2.14, "in_the_perfect_film": "Zn at 1.91 Å (4 O), Zn at 1.94 Å (5 O), Zn at 1.97 Å (4 O), Zn at 2.01 Å (4 O)", "moved_from_there_Å": 0.17, "spin_in_s,_p_and_d": {"r²SCAN": "0.005 0.073 0.000", "LAK": "0.005 0.078 0.000", "HSE06": "0.006 0.073 0.000"}, "isotropic_coupling_MHz": {"r²SCAN": -46.0, "LAK": -48.8, "HSE06": -47.7}, "principal_values_MHz": {"r²SCAN": [-31.6, -31.7, -74.8], "LAK": [-34.3, -34.5, -77.4], "HSE06": [-33.0, -33.2, -77.0]}}, {"nucleus": "⁶⁷Zn of atom 36", "neighbours": "O at 2.00, 2.01, 2.05 and 2.08 Å; H at 1.68 Å; nearest metal Zn at 2.80 Å", "from_the_defect_Å": 1.68, "in_the_perfect_film": "O at 1.98, 1.99, 2.01 and 2.05 Å; nearest metal Zn at 2.78 Å", "moved_from_there_Å": 0.07, "spin_in_s,_p_and_d": {"r²SCAN": "0.000 0.014 0.063", "LAK": "-0.001 0.013 0.067", "HSE06": "0.001 0.018 0.056"}, "isotropic_coupling_MHz": {"r²SCAN": -4.5, "LAK": -7.7, "HSE06": -3.3}, "principal_values_MHz": {"r²SCAN": [-6.5, 13.5, -20.5], "LAK": [-9.7, 10.9, -24.4], "HSE06": [-6.9, 15.5, -18.5]}}, {"nucleus": "⁶⁷Zn of atom 33", "neighbours": "O at 1.89, 1.93, 1.95 and 1.95 Å; nearest metal Zn at 2.73 Å", "from_the_defect_Å": 4.03, "in_the_perfect_film": "O at 1.91, 1.95, 1.97 and 1.97 Å; nearest metal Zn at 2.74 Å", "moved_from_there_Å": 0.14, "spin_in_s,_p_and_d": {"r²SCAN": "0.001 0.004 0.007", "LAK": "0.001 0.004 0.008", "HSE06": "0.001 0.004 0.004"}, "isotropic_coupling_MHz": {"r²SCAN": 3.3, "LAK": 3.1, "HSE06": 3.2}, "principal_values_MHz": {"r²SCAN": [1.2, 2.3, 6.4], "LAK": [0.9, 2.1, 6.4], "HSE06": [1.7, 2.3, 5.6]}}, {"nucleus": "⁶⁷Zn of atom 23", "neighbours": "O at 1.96, 1.96, 2.14, 2.25 and 2.45 Å; H at 2.00 Å; nearest metal Zn at 2.74 Å", "from_the_defect_Å": 2.0, "in_the_perfect_film": "O at 1.94, 1.95, 2.13, 2.19 and 2.44 Å; nearest metal Zn at 2.77 Å", "moved_from_there_Å": 0.19, "spin_in_s,_p_and_d": {"r²SCAN": "-0.006 -0.001 0.015", "LAK": "-0.006 -0.001 0.015", "HSE06": "-0.006 -0.001 0.014"}, "isotropic_coupling_MHz": {"r²SCAN": -26.6, "LAK": -24.5, "HSE06": -28.2}, "principal_values_MHz": {"r²SCAN": [-22.7, -27.1, -30.0], "LAK": [-20.5, -25.0, -27.9], "HSE06": [-24.2, -28.9, -31.4]}}, {"nucleus": "⁶⁷Zn of atom 70", "neighbours": "O at 1.91, 1.98, 1.99 and 2.05 Å; H at 2.24 Å; nearest metal Zn at 2.70 Å", "from_the_defect_Å": 2.24, "in_the_perfect_film": "O at 1.90, 1.95, 2.00 and 2.03 Å; nearest metal Zn at 2.69 Å", "moved_from_there_Å": 0.06, "spin_in_s,_p_and_d": {"r²SCAN": "-0.004 -0.004 0.005", "LAK": "-0.004 -0.004 0.005", "HSE06": "-0.004 -0.004 0.004"}, "isotropic_coupling_MHz": {"r²SCAN": -16.0, "LAK": -16.0, "HSE06": -17.5}, "principal_values_MHz": {"r²SCAN": [-14.6, -16.4, -17.1], "LAK": [-14.5, -16.3, -17.2], "HSE06": [-16.2, -18.0, -18.5]}}, {"nucleus": "¹¹⁵In of atom 10", "neighbours": "O at 2.09, 2.13, 2.14, 2.16 and 2.22 Å; nearest metal Zn at 2.96 Å", "from_the_defect_Å": 4.01, "in_the_perfect_film": "O at 2.09, 2.12, 2.15, 2.16 and 2.25 Å; nearest metal Zn at 2.94 Å", "moved_from_there_Å": 0.07, "spin_in_s,_p_and_d": {"r²SCAN": "-0.001 0.000 0.002", "LAK": "-0.002 0.000 0.002", "HSE06": "-0.002 0.000 0.002"}, "isotropic_coupling_MHz": {"r²SCAN": -42.1, "LAK": -43.7, "HSE06": -47.9}, "principal_values_MHz": {"r²SCAN": [-38.5, -43.8, -44.1], "LAK": [-40.2, -45.4, -45.5], "HSE06": [-43.9, -49.8, -49.9]}}], "ESR_pattern's_standard_deviation_mT": {"whole": {"r²SCAN": 15.1, "LAK": 15.1, "HSE06": 16.9}, "without_the_nucleus_that_adds_most": {"r²SCAN": 4.5, "LAK": 4.6, "HSE06": 5.0}}, "run_times": ["r²SCAN single point with spin, and hyperfine couplings, in VASP (154 atoms): 1,629 s on 16 vCPUs (Intel Xeon).", "LAK single point with spin, and hyperfine couplings, in VASP (154 atoms): 1,590 s on 16 vCPUs (AMD EPYC).", "HSE06 single point with spin, and hyperfine couplings, in VASP (154 atoms): 2,277 s on 32 vCPUs (AMD EPYC)."]}